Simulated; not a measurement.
{"formula": "Ba2AgF8", "space_group": "Immm", "property": "effective masses", "method": {"name": "r²SCAN without spin–orbit coupling or phonons, as the bare bands' conductivity masses, averaged over each edge's carriers at 300 K", "program": "The DFT code and BoltzTraP2 26.3.1", "known_error": "We have no test on magnets or on bands as narrow as its electrons' and holes', whose masses depend strongly on the functional, and whose real carriers often hop as small polarons."}, "notes": ["A carrier's mass is the harmonic mean over directions.", "The distance to the next band is the least at one k-point, among the states within 0.1 eV of the edge.", "The moments are held in their order, which a real crystal may have lost at 300 K. Another order, even of nearly the same energy, can halve or double a heavy mass.", "Values are capped at 50 mₑ. A heavier mass is only rough, and the interpolation's noise can make it far too light.", "The remaining notes are on the crystal's structure and ground state.", "Where the moments lie on non-metals, the gap in r²SCAN can be far narrower than a hybrid functional's.", "r²SCAN can choose the wrong magnetic order, or give one to a crystal that really has none."], "caution": "Some of these results are doubtful; see the notes after them.", "structure": {"cell": {"a": 4.692, "b": 5.313, "c": 13.539}, "sites": [["Ag", "2a", 0, 0, 0], ["Ba", "4i", 0, 0, 0.3189], ["F", "4h", 0, 0.1891, 0.5], ["F", "4j", 0.5, 0, 0.2204], ["F", "8l", 0, 0.2412, 0.1072]], "relaxed_in": "r²SCAN", "starting_structure": "a calculated one from the Alexandria database"}, "values": {"electron_mass_mₑ": 5.1, "electron_masses_by_direction_mₑ": {"along b": 1.7, "along c": "over 50", "along a": "over 50"}, "electron_density_of_states_mass_mₑ": 11, "effective_density_of_conduction_states_at_300_K_per_cm3": 8.9e+20, "distance_to_the_next_conduction_band_of_its_spin_eV": 0.58, "hole_mass_mₑ": 12, "hole_masses_by_direction_mₑ": {"along a": 11, "along b": 11, "along c": 14}, "hole_density_of_states_mass_mₑ": 21, "effective_density_of_valence_states_at_300_K_per_cm3": 2.4e+21, "distance_to_the_next_valence_band_of_its_spin_eV": 0.0}, "ground_state": {"method": "r²SCAN", "program": "dft", "energy_above_hull_meV_per_atom": 40, "magnetic_order": "antiferromagnetic"}, "notes_on_the_results": {"notes": ["Electrons: 1.71 mₑ along b, 2300 along c and 2600 along a, with a harmonic mean of 5.13. Their density-of-states mass, with all bands and valleys, is 10.8 mₑ. At the edge's own wavevector, the next band of its spin lies 0.67 eV higher. Among the states within 0.1 eV of the edge, that vertical distance falls to about 0.58 eV.", "The gap of these bands, 1.46 eV, is well under HSE06's, 3.03, so their edges may be other states than the real ones, or have other shapes.", "The magnetic cell is twice as large as the crystal's primitive cell. That folds the bands, so the next band can be the same one, brought from another wavevector.", "A check of the slopes at some points suggests that the interpolation makes the holes about 12% too heavy.", "The remaining notes are on the crystal's structure and ground state.", "Started from a learned potential's guess instead, DFT relaxes the crystal into another form, with space group C2/m and 15.28 Å³ per atom, which is 29 meV per atom lower, and which the energy above the hull doesn't count."]}, "run_times": {"this_property": ["r²SCAN single point with band energies, 6 runs (22 atoms, 120 k-points, spin-polarised): from 19 s (bands at 2 k-points) to 90 s (bands at 209 k-points) on 16 vCPUs, summing to 5.2 min.", "BoltzTraP2, band interpolation and Boltzmann transport (22 atoms, 34 bands, 527 irreducible k-points): 12 s on 4 vCPUs (AMD EPYC).", "Together these used 85 vCPU-minutes."]}}